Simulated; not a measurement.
{"formula": "Ta2O5", "space_group": "Cmcm", "property": "elastic stiffness", "method": {"name": "r²SCAN, from the stresses under strains of about 1% with the atoms relaxed, at 0 K", "program": "dft", "known_error": "In our tests of r²SCAN on semiconductors and insulators without moments, the bulk modulus was typically 6% from the measured one (167 crystals), and the shear modulus 4%, mostly too high (57)."}, "notes": ["The constants are the independent ones, in Voigt's notation, with x along a and y in the plane of a and b.", "The first three moduli are a polycrystal's, as Hill's means of Reuss's and Voigt's bounds, and they give the sound speeds and the Debye temperature. The hydrostatic bulk modulus is a single crystal's, in the limit of zero pressure. The minimum conductivity is Cahill's estimate of what vibrations alone would carry in the same solid fully disordered, at high temperature, and isn't the crystal's.", "An elastically stable crystal can still have unstable vibrations.", "The values leave out spin–orbit coupling.", "The remaining notes are on the crystal's structure and ground state.", "In a wide-gap oxide of Ti, V, Nb, Ta, Mo or W, the gap in r²SCAN is typically 0 to 15% below the measured edge of absorption, by our tests."], "caution": "Some of these results are doubtful; see the notes after them.", "values": {"bulk_modulus_GPa": 123, "shear_modulus_GPa": 36.9, "young_modulus_GPa": 101, "poisson_ratio": 0.36, "elastically_stable": true, "elastic_constants_GPa": {"C11": 358, "C12": 111, "C13": 88.5, "C22": 143, "C23": 77.2, "C33": 153, "C44": 25.7, "C55": 13.5, "C66": 58.9}, "density_g_per_cm3": 7.47, "hydrostatic_bulk_modulus_GPa": 112, "bulk_modulus_bounds_GPa": [112, 134], "shear_modulus_bounds_GPa": [29.1, 44.8], "universal_anisotropy_index": 2.9, "bulk_over_shear_modulus": 3.33, "young_moduli_along_x_y_z_GPa": [264, 89.9, 109], "linear_compressibilities_along_x_y_z_per_TPa": [0.4, 4.5, 4.02], "longitudinal_sound_speed_km_per_s": 4.81, "transverse_sound_speed_km_per_s": 2.22, "mean_sound_speed_km_per_s": 2.51, "debye_temperature_K": 309, "minimum_lattice_thermal_conductivity_W_per_m_K": 0.88}, "measured": ["Measured on Ta2O5 (phase not stated): Poisson's ratio 0.23 (deposited film).", "Measured on Ta2O5 (amorphous): Young's modulus 140 GPa (film).", "Measured on Ta2O5 (phase not stated): Young's modulus 144 GPa (film, dual ion beam sputtered, after annealing).", "Measured on Ta2O5 (amorphous): Young's modulus 140 GPa (500 nm thick deposited film, nanoindentation).", "Measured on Ta2O5 (phase not stated): density 8.2 g/cm³ (given as specific gravity).", "Measured on Ta2O5 (rhombic): density 8.2 g/cm³.", "Measured on Ta2O5 (α, orthorhombic (low)): density 8.3 g/cm³.", "Measured on Ta2O5 (phase not stated): longitudinal speed of sound 4.8 km/s (textured polycrystalline sputtered film).", "Measured on Ta2O5 (phase not stated): longitudinal speed of sound 4.8 km/s (textured sputtered film, surface acoustic waves).", "Measured on Ta2O5 (phase not stated): shear modulus 58 GPa (effective C44 of textured sputtered film, surface acoustic waves).", "Measured on Ta2O5 (phase not stated): transverse speed of sound 2.6 km/s (textured polycrystalline sputtered film).", "Measured on Ta2O5 (phase not stated): transverse speed of sound 2.6 km/s (textured sputtered film, surface acoustic waves)."], "structure": {"cell": {"a": 3.805, "b": 10.021, "c": 10.308}, "sites": [["Ta", "8f", 0, 0.1319, 0.0731], ["O", "4c", 0, 0.1904, 0.25], ["O", "8f", 0, 0.0465, 0.6108], ["O", "8f", 0, 0.3206, 0.5438]], "relaxed_in": "r²SCAN", "starting_structure": "a calculated one from the Alexandria database"}, "ground_state": {"method": "r²SCAN", "program": "dft", "energy_above_hull_meV_per_atom": 79, "magnetic_order": "none"}, "notes_on_the_results": {"notes": ["The crystal is so anisotropic that its polycrystal's shear modulus, and what follows from that, is only a rough guide.", "The remaining notes are on the crystal's structure and ground state.", "The crystal lies 79 meV per atom above another structure of this formula, one built by analogy with a form of Nb₂O₅, in space group C2/c.", "Another structure of this formula, one from the Materials Project in space group C2/m, lies 65 meV per atom below the crystal."]}, "run_times": {"this_property": ["r²SCAN relaxation in a fixed cell for the elastic constants, 7 runs (14 atoms, 96 k-points): from 6 s (1 step) to 27 s (7 steps) on 16 vCPUs (AMD EPYC), summing to 96 s."]}}